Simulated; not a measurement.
{"series": "Core levels after a step on β-Si₃N₄(0001) with 6.0 NH₂ and 6.0 NH per nm²: NH₃ replaces one Cl of grafted HfCl₄ after another", "what_changes": "the number of ligands already replaced", "about": "These values are gathered from the members' own records, and the series may have further members that aren't given here. A pair of members is compared in the methods that have both. The methods disagree on it if two put it in opposite orders, each by more than any stated margin, and it's otherwise too close to tell if one is within that margin. Signs are counted likewise. A percentage is null where the mean size is within the margin. Agreement between methods doesn't show that they're right.", "quantities": [{"quantity": "Hf 4f7/2 binding energy from the clean face's vacuum level, in eV", "methods_and_checks": ["Plane-wave PAW DFT in VASP 6.6.1, as the difference of total energies with and without a core hole, corrected on a surface for the hole's periodic images. Each functional takes the same structure, which r²SCAN+rVV10 in our DFT code relaxed, mostly from a learned potential's proposal. Each element's binding energies are tied to one measured line, so the functionals' agreement on their size shows little, and it's their changes between members that test them. The runs have a frozen core, and on our test molecules r²SCAN's 2p shifts of Al, Si, P and S were on average 6 to 7% larger than all-electron PySCF's, by up to 0.6 eV, and some metals' were off by as large a share or more. A small shift whose initial- and final-state parts nearly cancel can be off by a larger one. A member with unlike atoms of an element gives the sort that its note names. Unless the quantity names an element, that atom can be of another element from one member to the next, as the one that binds comes first. Outside metals each face has its own zero, its vacuum level, so a change of binding energy between faces includes that of their potentials, and spectra wouldn't show it as it stands. Members can differ in their site and coverage, and their own records have the known errors."], "members": [{"member": "0", "note": "4f7/2 of Hf in Cl2H2HfN, bonded to N and 2 Cl, and to 4 N of the surface; its sort is unchecked against measurements", "r²SCAN": 19.92, "HSE06": 19.89, "PBEsol": 19.53}, {"member": "1", "note": "4f7/2 of Hf in ClH4HfN2, bonded to 2 N and Cl, and to 4 N of the surface; its sort is unchecked against measurements", "r²SCAN": 19.49, "HSE06": 19.43, "PBEsol": 19.12}, {"member": "2", "note": "4f7/2 of Hf in H6HfN3, bonded to 3 N, and to 3 N of the surface; its sort is unchecked against measurements", "r²SCAN": 19.2, "HSE06": 19.13, "PBEsol": 18.86}], "agreement": {"margin": 0.1, "all methods": {"on_each_member's_sign": {"agree": 3, "disagree": 0}, "on_each_pair's_order": {"agree": 3, "disagree": 0}}, "HSE06 against r²SCAN": {"on_each_member's_sign": {"agree": 3, "disagree": 0}, "on_each_pair's_order": {"agree": 3, "disagree": 0}, "mean_difference": -0.0533, "mean_absolute_difference_as_percent_of_the_mean_size": 0.3, "mean_absolute_difference_in_changes_between_members_as_percent_of_their_mean_size": 5.6}, "PBEsol against r²SCAN": {"on_each_member's_sign": {"agree": 3, "disagree": 0}, "on_each_pair's_order": {"agree": 3, "disagree": 0}, "mean_difference": -0.367, "mean_absolute_difference_as_percent_of_the_mean_size": 1.9, "mean_absolute_difference_in_changes_between_members_as_percent_of_their_mean_size": 6.9}}}, {"quantity": "Cl 2p3/2 binding energy from the clean face's vacuum level, in eV", "methods_and_checks": ["Plane-wave PAW DFT in VASP 6.6.1, as the difference of total energies with and without a core hole, corrected on a surface for the hole's periodic images. Each functional takes the same structure, which r²SCAN+rVV10 in our DFT code relaxed, mostly from a learned potential's proposal. Each element's binding energies are tied to one measured line, so the functionals' agreement on their size shows little, and it's their changes between members that test them. The runs have a frozen core, and on our test molecules r²SCAN's 2p shifts of Al, Si, P and S were on average 6 to 7% larger than all-electron PySCF's, by up to 0.6 eV, and some metals' were off by as large a share or more. A small shift whose initial- and final-state parts nearly cancel can be off by a larger one. A member with unlike atoms of an element gives the sort that its note names. Unless the quantity names an element, that atom can be of another element from one member to the next, as the one that binds comes first. Outside metals each face has its own zero, its vacuum level, so a change of binding energy between faces includes that of their potentials, and spectra wouldn't show it as it stands. Members can differ in their site and coverage, and their own records have the known errors."], "members": [{"member": "0", "note": "2p3/2 of Cl in Cl2H2HfN, bonded to Hf; its sort is unchecked against measurements", "r²SCAN": 201.56, "HSE06": 201.54, "PBEsol": 201.64}, {"member": "1", "note": "2p3/2 of Cl in ClH4HfN2, bonded to Hf; its sort is unchecked against measurements", "r²SCAN": 201.66, "HSE06": 201.64, "PBEsol": 201.74}], "agreement": {"margin": 0.1, "all methods": {"on_each_member's_sign": {"agree": 2, "disagree": 0}, "on_each_pair's_order": {"agree": 0, "disagree": 0, "too_close_to_tell": 1}}, "HSE06 against r²SCAN": {"on_each_member's_sign": {"agree": 2, "disagree": 0}, "on_each_pair's_order": {"agree": 0, "disagree": 0, "too_close_to_tell": 1}, "mean_difference": -0.02, "mean_absolute_difference_as_percent_of_the_mean_size": 0.0, "mean_absolute_difference_in_changes_between_members_as_percent_of_their_mean_size": null}, "PBEsol against r²SCAN": {"on_each_member's_sign": {"agree": 2, "disagree": 0}, "on_each_pair's_order": {"agree": 0, "disagree": 0, "too_close_to_tell": 1}, "mean_difference": 0.08, "mean_absolute_difference_as_percent_of_the_mean_size": 0.0, "mean_absolute_difference_in_changes_between_members_as_percent_of_their_mean_size": null}}}, {"quantity": "N 1s binding energy from the clean face's vacuum level, in eV", "methods_and_checks": ["Plane-wave PAW DFT in VASP 6.6.1, as the difference of total energies with and without a core hole, corrected on a surface for the hole's periodic images. Each functional takes the same structure, which r²SCAN+rVV10 in our DFT code relaxed, mostly from a learned potential's proposal. Each element's binding energies are tied to one measured line, so the functionals' agreement on their size shows little, and it's their changes between members that test them. The runs have a frozen core, and on our test molecules r²SCAN's 2p shifts of Al, Si, P and S were on average 6 to 7% larger than all-electron PySCF's, by up to 0.6 eV, and some metals' were off by as large a share or more. A small shift whose initial- and final-state parts nearly cancel can be off by a larger one. A member with unlike atoms of an element gives the sort that its note names. Unless the quantity names an element, that atom can be of another element from one member to the next, as the one that binds comes first. Outside metals each face has its own zero, its vacuum level, so a change of binding energy between faces includes that of their potentials, and spectra wouldn't show it as it stands. Members can differ in their site and coverage, and their own records have the known errors."], "members": [{"member": "0", "note": "1s of N in Cl2H2HfN, bonded to 2 H and Hf; its sort is unchecked against measurements", "r²SCAN": 401.16, "HSE06": 401.16, "PBEsol": 401.23}, {"member": "1", "note": "1s of N in ClH4HfN2, bonded to 2 H and Hf; its sort is unchecked against measurements", "r²SCAN": 400.8, "HSE06": 400.8, "PBEsol": 400.89}, {"member": "2", "note": "1s of N in H6HfN3, bonded to 2 H and Hf; its sort is unchecked against measurements", "r²SCAN": 401.16, "HSE06": 401.16, "PBEsol": 401.26}], "agreement": {"margin": 0.1, "all methods": {"on_each_member's_sign": {"agree": 3, "disagree": 0}, "on_each_pair's_order": {"agree": 2, "disagree": 0, "too_close_to_tell": 1}}, "HSE06 against r²SCAN": {"on_each_member's_sign": {"agree": 3, "disagree": 0}, "on_each_pair's_order": {"agree": 2, "disagree": 0, "too_close_to_tell": 1}, "mean_difference": 0.0, "mean_absolute_difference_as_percent_of_the_mean_size": 0.0, "mean_absolute_difference_in_changes_between_members_as_percent_of_their_mean_size": 0.0}, "PBEsol against r²SCAN": {"on_each_member's_sign": {"agree": 3, "disagree": 0}, "on_each_pair's_order": {"agree": 2, "disagree": 0, "too_close_to_tell": 1}, "mean_difference": 0.0867, "mean_absolute_difference_as_percent_of_the_mean_size": 0.0, "mean_absolute_difference_in_changes_between_members_as_percent_of_their_mean_size": 8.3}}}, {"quantity": "shift from the substrate's own line, of a surface atom that the species has changed, in eV", "methods_and_checks": ["Plane-wave PAW DFT in VASP 6.6.1, as the difference of total energies with and without a core hole, corrected on a surface for the hole's periodic images. Each functional takes the same structure, which r²SCAN+rVV10 in our DFT code relaxed, mostly from a learned potential's proposal. Each element's binding energies are tied to one measured line, so the functionals' agreement on their size shows little, and it's their changes between members that test them. The runs have a frozen core, and on our test molecules r²SCAN's 2p shifts of Al, Si, P and S were on average 6 to 7% larger than all-electron PySCF's, by up to 0.6 eV, and some metals' were off by as large a share or more. A small shift whose initial- and final-state parts nearly cancel can be off by a larger one. A member with unlike atoms of an element gives the sort that its note names. Unless the quantity names an element, that atom can be of another element from one member to the next, as the one that binds comes first. Outside metals each face has its own zero, its vacuum level, so a change of binding energy between faces includes that of their potentials, and spectra wouldn't show it as it stands. Members can differ in their site and coverage, and their own records have the known errors."], "members": [{"member": "0", "note": "1s of surface N bonded to 2 Si, and to Hf of the species; its sort is unchecked against measurements", "r²SCAN": -0.64, "HSE06": -0.62, "PBEsol": -0.58}, {"member": "1", "note": "1s of surface N bonded to 2 Si, and to Hf of the species; its sort is unchecked against measurements", "r²SCAN": -0.81, "HSE06": -0.8, "PBEsol": -0.75}, {"member": "2", "note": "1s of surface N bonded to 2 Si, and to Hf of the species; its sort is unchecked against measurements", "r²SCAN": -0.68, "HSE06": -0.67, "PBEsol": -0.63}], "agreement": {"margin": 0.1, "all methods": {"on_each_member's_sign": {"agree": 3, "disagree": 0}, "on_each_pair's_order": {"agree": 2, "disagree": 0, "too_close_to_tell": 1}}, "HSE06 against r²SCAN": {"on_each_member's_sign": {"agree": 3, "disagree": 0}, "on_each_pair's_order": {"agree": 2, "disagree": 0, "too_close_to_tell": 1}, "mean_difference": 0.0133, "mean_absolute_difference_as_percent_of_the_mean_size": 1.9, "mean_absolute_difference_in_changes_between_members_as_percent_of_their_mean_size": 5.9}, "PBEsol against r²SCAN": {"on_each_member's_sign": {"agree": 3, "disagree": 0}, "on_each_pair's_order": {"agree": 2, "disagree": 0, "too_close_to_tell": 1}, "mean_difference": 0.0567, "mean_absolute_difference_as_percent_of_the_mean_size": 8.0, "mean_absolute_difference_in_changes_between_members_as_percent_of_their_mean_size": 5.9}}}]}